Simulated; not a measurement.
{"formula": "BaAs3", "space_group": "C2/m", "property": "surface energy and work function", "of": {"face": "(1 1 0)", "termination": "As, with Ba at 0.41 Å beneath it as cut"}, "method": {"name": "r²SCAN+rVV10 on a slab", "program": "dft", "known_error": "In our r²SCAN tests, work functions were 0.2 eV too low on average and up to 0.7 (37 faces of 16 crystals), and five elements' mean surface energies within 21% of measurement; compounds' are untested."}, "notes": ["The surface stress is rough: in our test on one face of a metal, it went from 0.8 to 1.9 N/m with the mesh and the thickness.", "The cut breaks 16.3 Ba–As (3.37 to 3.56 Å) and 2.7 As–As (2.46 Å) bonds per nm², for the two new faces together.", "The slab is bare and stoichiometric. A learned potential (PET-OMat) chose its cut and starting positions, from which r²SCAN+rVV10 relaxed it. A reconstruction may have been missed, and no other thickness was tried."], "caution": "The crystal's structure or ground state is in some doubt; see the notes after the results.", "values": {"surface_energy_J_per_m2": 0.81, "work_function_eV": 3.55, "tensile_surface_stress_averaged_over_directions_N_per_m": 0.8, "outer_atoms_move_out_from_slab_middle_A": {"As": -0.12}}, "structure": {"cell": {"a": 10.164, "b": 7.783, "c": 6.046, "beta": 113.39}, "sites": [["Ba", "4i", 0.1634, 0, 0.3371], ["As", "4i", 0.4953, 0, 0.2027], ["As", "8j", 0.1391, 0.2348, 0.8173]], "relaxed_in": "r²SCAN+rVV10", "starting_structure": "a calculated one from the Materials Project", "slab": {"atoms": 24, "thickness_A": 17.9, "surface_cell": {"a": 6.05, "b": 6.4, "gamma": 71.6}}}, "ground_state": {"method": "r²SCAN+rVV10", "program": "dft", "energy_above_hull_meV_per_atom": 0, "magnetic_order": "none"}, "notes_on_the_results": {"notes": ["Another cut of this face gives 0.71 J/m², as the mean of its two sides.", "Another cut of this face gives 0.72 J/m², as the mean of its two sides.", "The remaining notes are on the crystal's structure and ground state.", "Learned potentials relaxed some other structures of this formula and put them higher, and DFT didn't calculate them, so one may still be lower."]}, "run_times": {"this_property": ["The learned potential PET-OMat, first guess at the structure, which DFT may not use (8 atoms): 11 s on 4 vCPUs (AMD EPYC).", "The learned potential PET-OMat, screening and relaxations of candidate slabs, 3 runs (at most 112 atoms): from 57 s (1 face) to 2.6 min (12 faces) on 16 vCPUs (AMD EPYC), summing to 4.6 min.", "r²SCAN+rVV10 relaxation in a fixed cell, 5 runs (cell with vacuum): from 40 s (24 atoms, 36 k-points, 5 steps) to 7.7 min (48 atoms, 20 k-points, 10 steps) on 16 vCPUs, summing to 12 min.", "r²SCAN+rVV10 single point, 9 runs: from 16 s (8 atoms, 972 k-points) to 11 min (48 atoms, 48 k-points, cell with vacuum) on 16 vCPUs, summing to 19 min.", "r²SCAN+rVV10 single point with band energies (24 atoms, 81 k-points, bands at 20 k-points, cell with vacuum): 2.0 min on 16 vCPUs (Intel Xeon).", "Together these used 10 vCPU-hours.", "These runs were for 5 cuts of its faces together."]}}